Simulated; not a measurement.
{"formula": "Tl3ThF7", "space_group": "Cmcm", "property": "band gap", "method": {"name": "HSE06, without phonons or spin–orbit coupling, but for the values that name the coupling", "program": "dft", "known_error": "In our tests on ten halides of Tl or Pb, HSE06 without spin–orbit coupling missed the measured gap by 0.3 eV on average, either way."}, "notes": ["The change that spin–orbit coupling makes to the gap is from HSE06 made self-consistent with it.", "HSE06's band edges weren't searched for again with the coupling, so its gap with that may really be narrower.", "In our tests on five halides of Tl or Pb, HSE06's gap with the coupling was 0.4 to 1.0 eV narrower than the measured one.", "Coordinates of k are in the reciprocal axes of the conventional cell."], "caution": "The crystal's structure or ground state is in some doubt; see the notes after the results.", "values": {"band_gap_eV": 4.08, "gap_type": "direct", "valence_top_at": "Γ", "conduction_bottom_at": "Γ", "least_direct_gap_eV": 4.08, "band_gap_with_spin_orbit_eV": 3.9, "least_direct_gap_with_spin_orbit_eV": 3.9}, "structure": {"cell": {"a": 9.713, "b": 19.079, "c": 8.471}, "sites": [["Tl", "8f", 0, 0.1365, 0.0351], ["Tl", "8g", 0.1888, 0.9839, 0.25], ["Tl", "8g", 0.2309, 0.7577, 0.25], ["Th", "8f", 0, 0.3919, 0.5007], ["F", "4a", 0, 0, 0], ["F", "4c", 0, 0.323, 0.25], ["F", "4c", 0, 0.4514, 0.25], ["F", "4c", 0, 0.8608, 0.25], ["F", "8e", 0.3676, 0, 0], ["F", "8f", 0, 0.2766, 0.5664], ["F", "8g", 0.1281, 0.6054, 0.25], ["F", "16h", 0.2262, 0.3652, 0.0582]], "relaxed_in": "r²SCAN", "starting_structure": "a measured one from the Crystallography Open Database"}, "ground_state": {"method": "r²SCAN", "program": "dft", "energy_above_hull_meV_per_atom": 0, "band_gap_eV": 3.58, "band_gap_with_spin_orbit_eV": 3.38, "magnetic_order": "none"}, "notes_on_the_results": {"notes": ["The valence bands are as high at a point near k = (0.33, 0, 0), to within 0.01 eV.", "The remaining notes are on the crystal's structure and ground state.", "The crystal's relaxation began in space group P2_1/m with 44 atoms in the primitive cell, and ended within 0.03 Å of the higher symmetry of space group Cmcm.", "Learned potentials relaxed some other structures of this formula and put them higher, and DFT didn't calculate them, so one may still be lower.", "The ground state's band edges weren't searched for again with spin–orbit coupling, so its gap with that may be too wide."]}, "run_times": {"this_property": ["HSE06 single point with band energies (44 atoms, 8 k-points, bands at 3 k-points): 33 s on 32 vCPUs (AMD EPYC).", "HSE06 single point with band energies (44 atoms, 6 k-points, bands at 1 k-point): 30 s on 16 vCPUs (AMD EPYC).", "HSE06+SOC single point with band energies (44 atoms, 6 k-points, bands at 1 k-point): 2.1 min on 32 vCPUs (AMD EPYC).", "Together these used 94 vCPU-minutes."]}}